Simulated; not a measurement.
{"formula": "Ba4Cr2US9", "space_group": "P321", "property": "Bader charges", "method": {"name": "r²SCAN+rVV10, with Bader's analysis of the density", "program": "our DFT code", "known_error": "In our tests on over 100 crystals, our DFT code's and VASP's mean charges of an element differed by 0.01 e in the median, and by about 0.3 e at most, in perchlorates, where our DFT code's match a calculation with all the electrons."}, "notes": ["Sites are numbered by element in the order of the structure's list, and are given only where an element's atoms differ by 0.05 e or more.", "A Bader charge is not an oxidation state: in a salt it's usually smaller, and in an alloy it also counts how the atoms share the space.", "Our own script averages the atoms' charges, and gives any maximum of the density on a bond between two like atoms of a non-metal or metalloid to those atoms.", "The values leave out spin–orbit coupling.", "The remaining notes are on the crystal's structure and ground state.", "A partly filled 5f shell has several states in r²SCAN, and a calculation can end in one that is up to 0.1 eV per atom above the lowest, with another gap and another ranking of the magnetic orders.", "The ground state's moments on uranium are the spins alone, without the orbital moments that spin–orbit coupling brings. The real moments on uranium, and their order, may be quite different, or they may vanish.", "r²SCAN puts the filled 5f levels of uranium too high and the empty ones too low, so the real gap may be much wider than r²SCAN's.", "r²SCAN+rVV10 can choose the wrong magnetic order, or give one to a crystal that really has none."], "caution": "The crystal's structure or ground state is in some doubt; see the notes after the results.", "values": {"mean_charges_e": {"Ba": 1.5, "Cr": 1.39, "U": 2.04, "S": -1.2}, "charges_of_unlike_sites_e": {"S1": -1.14, "S2": -1.23, "S3": -1.2, "S4": -1.18, "S5": -1.23}, "mean_basin_volumes_Å3": {"Ba": 25.9, "Cr": 9.6, "U": 21.4, "S": 27.8}}, "structure": {"cell": {"a": 11.933, "c": 9.596}, "sites": [["Ba", "3e", 0.3737, 0, 0], ["Ba", "3f", 0.3196, 0, 0.5], ["Ba", "6g", 0.0431, 0.7042, 0.2508], ["Cr", "2c", 0, 0, 0.3468], ["Cr", "2d", "1/3", "2/3", 0.1034], ["Cr", "2d", "1/3", "2/3", 0.4146], ["U", "1a", 0, 0, 0], ["U", "2d", "1/3", "2/3", 0.7542], ["S", "3f", 0.8441, 0, 0.5], ["S", "6g", 0.0166, 0.1738, 0.8062], ["S", "6g", 0.1638, 0.5177, 0.2599], ["S", "6g", 0.1773, 0.6804, 0.5637], ["S", "6g", 0.1791, 0.6877, 0.9514]], "relaxed_in": "r²SCAN+rVV10", "starting_structure": "a calculated one from the Materials Project"}, "ground_state": {"method": "r²SCAN+rVV10", "program": "our DFT code", "energy_above_hull_meV_per_atom": 0, "magnetic_order": "antiferromagnetic"}, "notes_on_the_results": {"notes": ["The remaining notes are on the crystal's structure and ground state.", "In its magnetic order, a distortion shifts atoms by up to 0.03 Å, which is averaged out in the structure that is given.", "The ground state's band edges weren't searched for again with spin–orbit coupling, so its gap with that may be too wide."]}, "run_times": {"this_property": ["Our DFT code, r²SCAN+rVV10 single point with Bader charges (96 atoms, 24 k-points, spin-polarised): 1.9 h on 16 vCPUs (AMD EPYC)."]}}